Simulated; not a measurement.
{"material": "amorphous ZrO₂", "defect": "Cl in place of O", "method": "These results are calculated by density functional theory, in the hybrid HSE06 unless a key names another functional. The film is modelled by 6 periodic cells, with no surface, which were chosen from 12 for a low energy and a wide gap. First the learned potential PET-MAD-S 1.6 quenched them from the melt at about 70 K/ps, with springs to keep hot anions from pairing. r²SCAN then aged each by keeping whichever of over 100 local disturbances lowered it, and r²SCAN+rVV10 relaxed it to zero stress. Plain r²SCAN then relaxed its atoms once more. Each site is a random O atom of a cell. The film only relaxes about the defect, and isn't melted or annealed with it, so an impurity that was there during growth may be bonded otherwise. Our plane-wave PAW DFT code relaxed each charge at fixed volume and spin, first in r²SCAN (500 eV) from distorted starts and from the neighbouring charges' structures, and then in HSE06 (450 eV) from the best of those, at Γ. Spin–orbit coupling and zero-point motion are left out. Charged cells have Kumagai and Oba's correction, and vertical levels that of Gake et al., both in our own code, with the film's dielectric constants from perturbation theory in r²SCAN, at Γ in one to three of its cells.", "known_error": "In our tests, mostly on vacancies, H and main-group guests in oxides and nitrides, a site's thermodynamic level in HSE06 moved by 0.05 eV in VASP at the same structures (root mean square), by 0.2 in a cell four times as large, and by 0.2 with 60% more starts, which moved a mean of six sites by 0.1. Most hardly moved, and a few by 1 eV or more. Those starts moved HSE06's vertical levels by 0.4 eV, and formation energies in both HSE06 and r²SCAN by 0.2, apart from two sites in Si₃N₄. Where we compared them, HSE06's gaps of such cells lay from about 1.5 eV under measured ones (SiO₂ and AlN) to about 1 over (Nb₂O₅), so whether a level near an edge is in a real film's gap isn't settled.", "check_against_measurements": "In HSE06, eleven vertical levels in amorphous oxides were 0.9 eV from measured absorption, photoemission and detrapping energies (root mean square), which misses our bar of 0.6, though an absorption also has the attraction that these leave out. The error in a change was 1.2 eV, against 2.1 for predicting none. HSE06's thermodynamic levels in two silicate glasses failed against redox potentials in melts: under 80% of pairs were in order, and changes were worse than predicting none. A melt compensates each charge and these cells don't, and the errors follow the defect's charge, by about 1 eV for each unit.", "definitions": "A level is the Fermi level at which two relaxed charges are equal in energy, whatever barrier lies between them. A vertical level keeps the atoms of its first charge, and has no attraction between electron and hole. Each method's edges are its own highest filled and lowest empty levels of the same cell with nothing added. They can be tail states, and they and the film's own traps can lie on the miscoordinated atoms that a fast quench leaves. U is the level at which a charge gains an electron less that at which it loses one. It is given only at sites where every carrier is on or beside the defect, so its mean needn't be the difference of the mean levels. A carrier counts as spread if under about half of it lies in a sphere of 15 atoms' volume. So small a cell can't hold a shallow, hydrogen-like state. A state with no unpaired electron is spin-restricted. Each method has its own state of each charge, which is the lowest that it found, except that one with a spread carrier has to be 0.7 eV lower to count, and one with a carrier trapped elsewhere 0.5 eV. Charges that weren't tried can be lower, as the film itself can trap further carriers. A bond is any contact within 0.45 Å of the covalent radii's sum that no third atom bridges at over 80°. Formation energies have the Fermi level at the method's own valence edge, and exchange atoms with Cl₂ molecules and O₂ molecules. They leave out what the glass itself gained, where undoing the defect shows a gain. An atom's spin or share is that in its Voronoi cell.", "charges_tried": ["+1", "0", "−1"], "site": "2 of 6", "place_angstrom": [0.41, 2.26, 9.18], "bonds_of_the_O_that_was_there_in_r2scan": "Zr at 2.07, Zr at 2.18, Zr at 2.26, Zr at 2.32 Å", "the_host_cells_atoms_by_number_of_bonds_in_r2scan": {"O": {"2": 3, "3": 43, "4": 26}, "Zr": {"5": 1, "6": 15, "7": 16, "8": 4}}, "structure_before_relaxing_made_from_the_r2scan_host": {"lattice_angstrom": [[10.861, 0.151, -0.11], [0.15, 10.76, 0.045], [-0.113, 0.045, 11.464]], "positions_angstrom": {"O1": [0.73, 4.31, 7.29], "O2": [6.19, 6.11, 2.67], "O3": [8.78, 1.59, 7.95], "O4": [4.35, 8.71, 2.46], "O5": [4.2, 3.57, 3.59], "O6": [9.13, 3.8, 9.23], "O7": [7.6, 9.47, 9.8], "O8": [1.07, 7.69, 3.89], "O9": [5.86, 8.81, 6.15], "O10": [7.68, 1.45, 10.52], "O11": [7.83, 4.8, 4.19], "O12": [6.76, 4.52, 10.33], "O13": [4.13, 9.44, 11.27], "O14": [4.54, 1.29, 11.32], "O15": [1.92, 7.58, 10.97], "O16": [2.06, 2.89, 0.31], "O17": [6.11, 3.83, 1.19], "O18": [1.89, 5.22, 5.14], "O19": [6.24, 3.5, 5.52], "O20": [0.19, 0.56, 0.43], "O21": [4.6, 7.07, 7.99], "O22": [7.41, 7.14, 4.8], "O23": [0.77, 10.2, 3.79], "O24": [3.66, 10.44, 4.67], "O25": [0.07, 10.2, 6.84], "O26": [3.08, 10.4, 7.68], "O27": [3.69, 4.33, 6.91], "O28": [3.76, 1.9, 5.94], "O29": [10.2, -0.07, 9.42], "O30": [2.92, 2.02, 8.66], "O31": [1.68, 2.32, 4.25], "O32": [6.6, 6.89, 9.81], "O33": [0.8, 1.76, 6.66], "O34": [5.22, 6.02, 5.3], "O35": [10.17, 5.62, 4.28], "O36": [10.24, 1.79, 2.98], "O37": [8.07, 9.63, 7.39], "O38": [2.84, 6.3, 2.16], "O39": [9.06, 10.29, 1.9], "O40": [8.75, 6.04, 10.92], "O41": [6.71, 9.46, 3.83], "O42": [2.85, 5.44, 9.22], "O43": [2.15, 10.86, 10.16], "O44": [7.63, 2.49, 3.04], "O45": [9.8, 7.99, 6.16], "O46": [0.65, 5.04, 10.47], "O47": [8.58, 4.92, 1.79], "O48": [0.96, 8.74, 9.03], "O49": [7.55, 6.92, 7.42], "O50": [1.6, 6.89, 7.17], "O51": [6.26, 4.65, 7.89], "O52": [5.37, 1.07, 2.92], "O53": [9.03, 4.99, 6.86], "O54": [10.57, 6.73, 1.85], "O55": [10.1, 6.87, 8.51], "O56": [10.09, 3.06, 0.39], "O57": [6.09, 0.96, 6.67], "O58": [9.24, 8.35, 3.64], "O59": [0.41, 4.04, 2.4], "O60": [6.71, 10.44, 1.16], "O61": [7.72, 7.58, 1.28], "O62": [10.16, 8.82, 0.2], "O63": [8.83, 10.87, 4.72], "O64": [4.8, 6.33, 11.43], "O65": [9.67, 2.81, 5.3], "O66": [4.3, 3.73, 10.22], "O67": [3.55, 7.81, 4.91], "O68": [1.77, 8.99, 1.58], "O69": [2.76, 0.76, 2.15], "O70": [5.67, 1.89, 8.96], "O71": [5.43, 10.08, 8.53], "Zr72": [6.92, 5.76, 0.53], "Zr73": [5.48, 7.71, 4.08], "Zr74": [2.1, 3.29, 6.04], "Zr75": [3.45, 6.35, 6.39], "Zr76": [9.7, 1.86, 10.3], "Zr77": [2.2, 3.52, 9.95], "Zr78": [5.98, 2.73, 10.94], "Zr79": [10.01, 8.99, 7.95], "Zr80": [4.66, 10.47, 6.44], "Zr81": [8.51, 6.56, 3.11], "Zr82": [-0.11, 6.03, 6.3], "Zr83": [7.44, 0.43, 2.96], "Zr84": [0.94, 1.93, 1.68], "Zr85": [8.24, 5.58, 8.99], "Zr86": [4.92, 5.52, 9.45], "Zr87": [8.14, 9.26, 0.3], "Zr88": [8.09, 9.03, 5.37], "Zr89": [9.41, 3.56, 3.41], "Zr90": [4.7, 10.61, 1.38], "Zr91": [6.38, 8.25, 8.31], "Zr92": [7.22, 0.53, 8.55], "Zr93": [1.25, 6.65, 9.27], "Zr94": [5.25, 2.88, 7.09], "Zr95": [7.05, 5.39, 6.02], "Zr96": [2.51, 9.1, 3.61], "Zr97": [10.63, 8.91, 2.32], "Zr98": [10.33, 5.08, 0.46], "Zr99": [10.6, 0.93, 4.9], "Zr100": [3.9, 0.38, 9.58], "Zr101": [9.94, 3.18, 7.4], "Zr102": [0.9, 9.53, 11.03], "Zr103": [3.56, 7.54, 0.77], "Zr104": [1.12, 0.43, 8.23], "Zr105": [6.09, 3.96, 3.24], "Zr106": [1.28, 5.77, 3.23], "Zr107": [3.61, 1.68, 3.81], "Cl108": [0.41, 2.26, 9.18]}}, "gap_in_hse06_ev": 5.35, "gap_in_r2scan_ev": 4.2, "levels": [{"charges": "+1/0", "above_valence_edge_in_hse06_ev": 4.51, "below_conduction_edge_in_hse06_ev": 0.84, "above_valence_edge_in_r2scan_ev": 3.67, "notes_on_hse06": ["Here a carrier lies mainly on the film's atoms beyond the defect's first neighbours at charge 0, in a trap that the film has anyway or that the defect made."]}, {"charges": "0/−1", "above_valence_edge_in_hse06_ev": 4.66, "below_conduction_edge_in_hse06_ev": 0.69, "above_valence_edge_in_r2scan_ev": 3.84, "notes_on_hse06": ["Here a carrier lies mainly on the film's atoms beyond the defect's first neighbours at charge 0 and −1, in a trap that the film has anyway or that the defect made."]}], "states_in_hse06": [{"charge": "+1", "unpaired_electrons": 0, "lowest_of_the_charges_tried_at_fermi_levels": "below 4.51 eV", "formation_energy_in_hse06_ev": 0.43, "formation_energy_in_r2scan_ev": 1.22, "correction_included_in_hse06_ev": 0.16, "bonds_of_the_added_Cl": "Zr at 2.60, Zr at 2.61, Zr at 2.62, Zr at 2.71 Å", "unpaired_electrons_tried_in_either_method": [0], "starts": {"HSE06": 1, "r²SCAN": 10}, "largest_force_ev_per_angstrom": 0.039, "relaxed_positions_of_atoms_that_moved_over_0.15_angstrom": {"O1": [0.63, 4.24, 7.18], "O3": [8.75, 1.53, 7.54], "O5": [4.38, 3.52, 3.56], "O6": [8.87, 3.85, 8.99], "O7": [7.97, 9.19, 9.62], "O10": [7.61, 1.27, 10.52], "O13": [3.97, 9.49, 11.28], "O16": [2.14, 2.9, 0.56], "O17": [6.26, 3.81, 1.15], "O20": [0.5, 0.38, 0.78], "O25": [-0.17, 10.11, 6.95], "O29": [10.11, -0.08, 9.66], "O30": [3.07, 2.1, 8.95], "O31": [1.88, 2.41, 4.09], "O33": [0.85, 1.62, 6.66], "O37": [7.96, 9.72, 7.3], "O39": [8.99, 10.74, 1.39], "O48": [0.8, 8.71, 9.03], "O51": [6.16, 4.8, 7.84], "O52": [5.47, 1.04, 2.81], "O56": [10.01, 2.97, 0.5], "O58": [9.19, 8.51, 3.49], "O60": [6.66, 10.08, 1.18], "O66": [4.39, 3.84, 10.42], "O69": [2.87, 0.65, 2.3], "O70": [5.92, 2.19, 8.86], "O71": [5.5, 10.18, 8.64], "Zr76": [9.55, 1.25, 11.21], "Zr77": [2.42, 3.6, 10.23], "Zr79": [9.73, 8.87, 8.15], "Zr84": [1.16, 1.94, 1.98], "Zr87": [8.17, 9.14, 0.18], "Zr92": [7.28, 0.67, 8.43], "Zr99": [10.47, 0.88, 4.98], "Zr101": [9.77, 3.24, 7.33], "Zr104": [1.0, 0.16, 8.15], "Zr107": [3.8, 1.68, 3.87], "Cl108": [0.29, 2.29, 9.49]}}, {"charge": "0", "unpaired_electrons": 1, "carriers": "some trapped elsewhere in the film", "lowest_of_the_charges_tried_at_fermi_levels": "above 4.51 eV and below 4.66 eV", "formation_energy_in_hse06_ev": 4.94, "formation_energy_in_r2scan_ev": 4.89, "bonds_of_the_added_Cl": "Zr at 2.60, Zr at 2.60, Zr at 2.62, Zr at 2.68 Å", "atoms_with_most_spin": [{"atom": "Zr100", "spin": 0.33, "from_the_added_atom_angstrom": 4.0, "bonds": "O at 2.01, O at 2.06, O at 2.11, O at 2.14, O at 2.21, O at 2.38 Å"}, {"atom": "Zr80", "spin": 0.25, "from_the_added_atom_angstrom": 5.8, "bonds": "O at 2.01, O at 2.03, O at 2.05, O at 2.12, O at 2.31, O at 2.31 Å"}], "other_minima": [{"uncorrected_energy_over_this_in_hse06_ev": 0.28, "unpaired_electrons": 1}, {"uncorrected_energy_over_this_in_hse06_ev": 0.41, "unpaired_electrons": 1}], "unpaired_electrons_tried_in_either_method": [1], "starts": {"HSE06": 3, "r²SCAN": 16}, "largest_force_ev_per_angstrom": 0.027, "relaxed_positions_of_atoms_that_moved_over_0.15_angstrom": {"O1": [0.63, 4.24, 7.2], "O3": [8.73, 1.56, 7.48], "O5": [4.37, 3.49, 3.49], "O6": [8.84, 3.84, 8.97], "O7": [8.0, 9.14, 9.63], "O13": [3.61, 9.38, 11.47], "O14": [4.65, 1.2, 11.21], "O16": [2.09, 2.95, 0.52], "O17": [6.27, 3.76, 1.15], "O20": [0.55, 0.38, 0.74], "O24": [3.84, 10.44, 4.67], "O25": [-0.16, 10.09, 6.93], "O29": [10.06, -0.03, 9.51], "O30": [2.96, 2.38, 8.66], "O31": [1.87, 2.41, 4.11], "O38": [2.83, 6.07, 2.18], "O39": [8.96, 10.74, 1.34], "O51": [6.15, 4.76, 7.84], "O52": [5.46, 0.99, 2.74], "O53": [9.0, 5.1, 6.75], "O56": [10.02, 2.91, 0.48], "O58": [9.21, 8.47, 3.48], "O60": [6.62, 9.99, 1.09], "O61": [7.86, 7.48, 1.25], "O62": [10.31, 8.88, 0.27], "O66": [4.35, 3.82, 10.42], "O68": [1.86, 8.84, 1.73], "O69": [2.86, 0.67, 2.25], "O70": [5.76, 2.09, 8.89], "O71": [5.54, 10.16, 8.63], "Zr73": [5.45, 7.85, 4.23], "Zr76": [9.57, 1.18, 11.15], "Zr77": [2.36, 3.68, 10.19], "Zr79": [9.75, 8.92, 8.21], "Zr83": [7.41, 0.34, 2.82], "Zr84": [1.14, 1.95, 1.95], "Zr87": [8.23, 9.09, 0.18], "Zr92": [7.29, 0.68, 8.39], "Zr97": [10.76, 8.79, 2.31], "Zr99": [10.47, 0.86, 4.97], "Zr100": [3.87, 0.7, 9.29], "Zr101": [9.76, 3.24, 7.31], "Zr102": [1.34, 9.5, 11.14], "Zr103": [3.56, 7.39, 0.94], "Zr104": [0.98, 0.17, 8.16], "Zr107": [3.78, 1.66, 3.82], "Cl108": [0.27, 2.31, 9.49]}}, {"charge": "−1", "unpaired_electrons": 0, "carriers": "some trapped elsewhere in the film", "lowest_of_the_charges_tried_at_fermi_levels": "above 4.66 eV", "formation_energy_in_hse06_ev": 9.6, "formation_energy_in_r2scan_ev": 8.74, "correction_included_in_hse06_ev": 0.0, "bonds_of_the_added_Cl": "Zr at 2.60, Zr at 2.60, Zr at 2.63, Zr at 2.70 Å", "trapped_pairs": [{"what": "a pair of electrons", "mainly_on": [{"atom": "Zr100", "share": 0.26, "from_the_added_atom_angstrom": 3.9, "bonds": "O at 2.04, O at 2.10, O at 2.11, O at 2.20, O at 2.20, O at 2.35 Å"}, {"atom": "Zr80", "share": 0.22, "from_the_added_atom_angstrom": 5.7, "bonds": "O at 2.03, O at 2.04, O at 2.09, O at 2.18, O at 2.29, O at 2.33 Å"}, {"atom": "Zr94", "share": 0.11, "from_the_added_atom_angstrom": 5.4, "bonds": "O at 2.04, O at 2.08, O at 2.09, O at 2.14, O at 2.18, O at 2.27, O at 2.59 Å"}]}], "other_minima": [{"uncorrected_energy_over_this_in_hse06_ev": 0.13, "unpaired_electrons": 2}], "unpaired_electrons_tried_in_either_method": [0, 2], "starts": {"HSE06": 2, "r²SCAN": 27}, "largest_force_ev_per_angstrom": 0.029, "relaxed_positions_of_atoms_that_moved_over_0.15_angstrom": {"O1": [0.62, 4.25, 7.21], "O2": [6.31, 6.0, 2.63], "O3": [8.8, 1.53, 7.45], "O5": [4.34, 3.49, 3.43], "O6": [8.83, 3.83, 8.96], "O7": [8.05, 9.07, 9.63], "O10": [7.63, 1.32, 10.45], "O13": [3.6, 9.37, 11.49], "O14": [4.65, 1.21, 11.21], "O16": [2.08, 2.95, 0.52], "O17": [6.29, 3.73, 1.15], "O20": [0.55, 0.37, 0.73], "O24": [3.84, 10.45, 4.65], "O25": [-0.15, 10.08, 6.92], "O27": [3.58, 4.39, 6.76], "O29": [10.06, -0.03, 9.51], "O30": [3.01, 2.48, 8.6], "O31": [1.85, 2.42, 4.07], "O38": [2.82, 6.06, 2.18], "O39": [8.96, 10.74, 1.34], "O43": [2.18, 10.94, 10.01], "O51": [6.12, 4.76, 7.87], "O52": [5.46, 0.99, 2.73], "O53": [8.98, 5.09, 6.75], "O56": [10.02, 2.9, 0.47], "O57": [6.2, 1.1, 6.58], "O58": [9.2, 8.47, 3.48], "O60": [6.62, 9.99, 1.07], "O61": [7.85, 7.47, 1.25], "O62": [10.3, 8.88, 0.26], "O66": [4.35, 3.83, 10.45], "O67": [3.46, 7.89, 5.03], "O68": [1.85, 8.84, 1.74], "O69": [2.85, 0.67, 2.23], "O70": [5.79, 2.12, 8.9], "O71": [5.59, 10.19, 8.64], "Zr73": [5.43, 7.89, 4.27], "Zr76": [9.57, 1.17, 11.14], "Zr77": [2.38, 3.69, 10.19], "Zr79": [9.75, 8.92, 8.22], "Zr80": [4.71, 10.66, 6.53], "Zr83": [7.41, 0.33, 2.82], "Zr84": [1.13, 1.95, 1.95], "Zr87": [8.24, 9.07, 0.17], "Zr92": [7.29, 0.72, 8.33], "Zr94": [5.08, 2.9, 7.1], "Zr97": [10.75, 8.79, 2.3], "Zr99": [10.47, 0.86, 4.98], "Zr100": [3.9, 0.75, 9.2], "Zr101": [9.77, 3.25, 7.32], "Zr102": [1.37, 9.51, 11.14], "Zr103": [3.55, 7.39, 0.95], "Zr104": [0.99, 0.15, 8.16], "Zr107": [3.77, 1.66, 3.8], "Cl108": [0.29, 2.31, 9.48]}}]}